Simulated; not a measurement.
{"formula": "BaCaCuTe3", "space_group": "Cmcm", "property": "Bader charges", "method": {"name": "r²SCAN+rVV10, with Bader's analysis of the density", "program": "our DFT code", "known_error": "In our tests on over 100 crystals, our DFT code's and VASP's mean charges of an element differed by 0.01 e in the median, and by about 0.3 e at most, in perchlorates, where our DFT code's match a calculation with all the electrons."}, "notes": ["Sites are numbered by element in the order of the structure's list, and are given only where an element's atoms differ by 0.05 e or more.", "A Bader charge is not an oxidation state: in a salt it's usually smaller, and in an alloy it also counts how the atoms share the space.", "Our own script averages the atoms' charges, and gives any maximum of the density on a bond between two like atoms of a non-metal or metalloid to those atoms.", "Electrons between the atoms, as in an electride, count as an atom's unless the density has a maximum there.", "The values leave out spin–orbit coupling."], "values": {"mean_charges_e": {"Ba": 1.4, "Ca": 1.44, "Cu": 0.19, "Te": -1.01}, "charges_of_unlike_sites_e": {"Te1": -0.96, "Te2": -1.03}, "mean_basin_volumes_Å3": {"Ba": 28.0, "Ca": 14.2, "Cu": 16.3, "Te": 42.9}}, "structure": {"cell": {"a": 4.481, "b": 14.134, "c": 11.829}, "sites": [["Ba", "4c", 0, 0.2533, 0.25], ["Ca", "4a", 0, 0, 0], ["Cu", "4c", 0, 0.5406, 0.25], ["Te", "4c", 0, 0.9447, 0.25], ["Te", "8f", 0, 0.3536, 0.5658]], "relaxed_in": "r²SCAN+rVV10", "starting_structure": "a calculated one from the Alexandria database"}, "ground_state": {"method": "r²SCAN+rVV10", "program": "our DFT code", "energy_above_hull_meV_per_atom": 70, "magnetic_order": "none"}, "run_times": {"this_property": ["Our DFT code, r²SCAN+rVV10 single point with Bader charges (12 atoms, 288 k-points): 36 s on 16 vCPUs (Intel Xeon)."]}}